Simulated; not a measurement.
{"formula": "CaPdIn2", "space_group": "Cmcm", "property": "shifts of the vibrations at Γ with pressure", "method": {"name": "harmonic modes at Γ, from force constants by perturbation theory in r²SCAN, in cells with 2% less and more volume, with the shape and atoms relaxed", "program": "The DFT code, with our own scripts for the modes and their slopes", "known_error": "In our only test on a metal, Sb, the slope was nearly twice the measured one, while in 14 insulators without moments, half of 62 measured slopes, all under 10 cm⁻¹ per GPa, were met within 0.4."}, "notes": ["A Grüneisen parameter is −d ln ν/d ln V, and a slope is that times the frequency over the bulk modulus, both at zero pressure and 0 K.", "In our tests, two codes' Grüneisen parameters differed by up to 0.15 for lines above 170 cm⁻¹, and mostly by up to 0.4 for those from 90 to 150, and none under 90 was compared. For a line near 90 cm⁻¹ that pressure softens fast, they were −5.9 and −4.4.", "In our tests on 20 non-magnetic metals in r²SCAN, 1.5 times the k-points along each axis changed the highest line's Grüneisen parameter by 3% or less in 18, and by 10 and 14% in the other two.", "The k-points can move a metal's low modes far: in our tests a denser mesh raised one by half in one metal, and made a large imaginary one real in another."], "caution": "Some of these results are doubtful; see the notes after them.", "structure": {"cell": {"a": 4.471, "b": 10.432, "c": 7.799}, "sites": [["Ca", "4c", 0, 0.0659, 0.25], ["Pd", "4c", 0, 0.7836, 0.25], ["In", "8f", 0, 0.3548, 0.0532]], "relaxed_in": "r²SCAN", "starting_structure": "a calculated one from the Materials Project"}, "values": {"highest_mode_slope_cm-1_per_GPa": 6.2, "highest_mode_gruneisen_parameter": 2.13, "least_gruneisen_parameter_of_modes_from_50_cm-1": 1.1, "modes": [{"frequency_cm-1": 74, "symmetry": "B1u", "allowed_in": "infrared", "gruneisen_parameter": 1.5, "slope_cm-1_per_GPa": 1.7, "kinetic_energy_and_motion": "In 92%"}, {"frequency_cm-1": 78, "symmetry": "B1g", "allowed_in": "Raman", "gruneisen_parameter": 1.1, "slope_cm-1_per_GPa": 1.3, "kinetic_energy_and_motion": "Pd 53%, In 47%"}, {"frequency_cm-1": 87, "symmetry": "B3g", "allowed_in": "Raman", "gruneisen_parameter": 1.6, "slope_cm-1_per_GPa": 2.1, "kinetic_energy_and_motion": "In 70%, Pd 24%"}, {"frequency_cm-1": 88, "symmetry": "Ag", "allowed_in": "Raman", "gruneisen_parameter": 1.5, "slope_cm-1_per_GPa": 1.9, "kinetic_energy_and_motion": "Pd 71%, In 17%"}, {"frequency_cm-1": 93, "symmetry": "Au", "allowed_in": "neither Raman nor infrared", "gruneisen_parameter": 2.0, "slope_cm-1_per_GPa": 2.8, "kinetic_energy_and_motion": "In 100%"}, {"frequency_cm-1": 104, "symmetry": "B3g", "allowed_in": "Raman", "gruneisen_parameter": 2.4, "slope_cm-1_per_GPa": 3.7, "kinetic_energy_and_motion": "In 83%"}, {"frequency_cm-1": 109, "symmetry": "Ag", "allowed_in": "Raman", "gruneisen_parameter": 1.9, "slope_cm-1_per_GPa": 3.0, "kinetic_energy_and_motion": "In 82%"}, {"frequency_cm-1": 115, "symmetry": "B2u", "allowed_in": "infrared", "gruneisen_parameter": 1.7, "slope_cm-1_per_GPa": 2.9, "kinetic_energy_and_motion": "Pd 63%, In 35%"}, {"frequency_cm-1": 117, "symmetry": "B2g", "allowed_in": "Raman", "gruneisen_parameter": 1.3, "slope_cm-1_per_GPa": 2.3, "kinetic_energy_and_motion": "In 100%"}, {"frequency_cm-1": 123, "symmetry": "B1u", "allowed_in": "infrared", "gruneisen_parameter": 1.7, "slope_cm-1_per_GPa": 3.2, "kinetic_energy_and_motion": "Ca 65%, Pd 27%"}, {"frequency_cm-1": 132, "symmetry": "B1g", "allowed_in": "Raman", "gruneisen_parameter": 2.1, "slope_cm-1_per_GPa": 4.3, "kinetic_energy_and_motion": "Ca 58%, In 24%, Pd 18%"}, {"frequency_cm-1": 136, "symmetry": "B3u", "allowed_in": "infrared", "gruneisen_parameter": 2.2, "slope_cm-1_per_GPa": 4.6, "kinetic_energy_and_motion": "Pd 62%, Ca 28%"}, {"frequency_cm-1": 138, "symmetry": "B2u", "allowed_in": "infrared", "gruneisen_parameter": 1.6, "slope_cm-1_per_GPa": 3.4, "kinetic_energy_and_motion": "In 97%"}, {"frequency_cm-1": 147, "symmetry": "Ag", "allowed_in": "Raman", "gruneisen_parameter": 1.8, "slope_cm-1_per_GPa": 4.0, "kinetic_energy_and_motion": "In 88%"}, {"frequency_cm-1": 149, "symmetry": "B3g", "allowed_in": "Raman", "gruneisen_parameter": 1.8, "slope_cm-1_per_GPa": 4.0, "kinetic_energy_and_motion": "Pd 51%, In 36%"}, {"frequency_cm-1": 153, "symmetry": "B3u", "allowed_in": "infrared", "gruneisen_parameter": 2.1, "slope_cm-1_per_GPa": 5.0, "kinetic_energy_and_motion": "Ca 61%, In 29%"}, {"frequency_cm-1": 159, "symmetry": "B1u", "allowed_in": "infrared", "gruneisen_parameter": 1.8, "slope_cm-1_per_GPa": 4.4, "kinetic_energy_and_motion": "Pd 42%, In 39%, Ca 20%"}, {"frequency_cm-1": 160, "symmetry": "B3g", "allowed_in": "Raman", "gruneisen_parameter": 1.6, "slope_cm-1_per_GPa": 3.8, "kinetic_energy_and_motion": "Ca 77%"}, {"frequency_cm-1": 162, "symmetry": "B1g", "allowed_in": "Raman", "gruneisen_parameter": 2.0, "slope_cm-1_per_GPa": 4.8, "kinetic_energy_and_motion": "Ca 42%, In 29%, Pd 28%"}, {"frequency_cm-1": 181, "symmetry": "B2u", "allowed_in": "infrared", "gruneisen_parameter": 2.17, "slope_cm-1_per_GPa": 6.0, "kinetic_energy_and_motion": "Ca 85%"}, {"frequency_cm-1": 190, "symmetry": "Ag", "allowed_in": "Raman", "gruneisen_parameter": 2.13, "slope_cm-1_per_GPa": 6.2, "kinetic_energy_and_motion": "Ca 77%"}], "bulk_modulus_GPa": 66, "percent_change_of_axes_for_1_percent_of_volume": {"a": 0.24, "b": 0.45, "c": 0.31}}, "ground_state": {"method": "r²SCAN", "program": "dft", "energy_above_hull_meV_per_atom": 0, "magnetic_order": "none"}, "notes_on_the_results": {"notes": ["If it's really a metal, free electrons largely hide the infrared lines.", "A separate calculation of its harmonic spectrum, by frozen waves, found no imaginary mode at its own wavevectors."]}, "run_times": {"this_property": ["r²SCAN relaxation in a fixed cell, 8 runs (8 atoms, 540 k-points): from 7 s (1 step) to 19 s (4 steps) on 16 vCPUs (AMD EPYC), summing to 1.9 min.", "r²SCAN DFPT Γ-point phonons with their ground state, 3 runs (8 atoms, 540 k-points): 9.3 to 9.8 min each on 16 vCPUs (AMD EPYC), summing to 29 min.", "Together these used 8.1 vCPU-hours."]}}